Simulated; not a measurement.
{"formula": "ScCo4Si2", "space_group": "P4_2/mnm", "property": "optical response and colour of a metal", "method": {"name": "r²SCAN", "program": "dft", "known_error": "In our tests on 21 metals, its reflectance near 633 nm missed the measured one by 4 percentage points in the median, but by 19 to 28 in copper, TiN and AuAl₂, and in an earlier test by 38 in VN."}, "notes": ["The spectrum is that of independent particles, without local fields or spin–orbit coupling. The free electrons' damping isn't calculated, but taken as 0.1 eV. The transitions between bands are smeared by 0.1 eV, and their lifetimes, which would smooth peaks and dips, are left out.", "A reflectance is a flat surface's at normal incidence, and the colour is that of its mirror reflection in daylight. They and ε are means over polarisations. The film is free-standing and has that mean ε, and the sunlight is AM1.5G. The sphere is far smaller than the wavelength, and a value for a range is a mean over photon energy.", "These are the figures of the magnetic order that is given, and can change much with that order. The plasma energy and colour can be far off if the moments are false.", "The lowest plasmon is taken as the first energy at which ε₁ rises through zero with an ε₂ under 2, or under 5 if that zero is sharp. The strongest peak of energy loss can lie far higher. Over 8 eV ε₁ often grazes zero, so the plasmon can be many eV wide, and another zero could have counted. Its energy hasn't been tested against measurement.", "The remaining notes are on the crystal's structure and ground state.", "r²SCAN puts the magnetic metals Cr, Fe and Co too low in energy beside many of their compounds, so one that has been made can seem unstable, most of all where that element is among its competing phases.", "r²SCAN can give a metal moments that are too large, or that the real one lacks, and can choose the wrong order."], "structure": {"cell": {"a": 6.828, "c": 3.777}, "sites": [["Sc", "2a", 0, 0, 0], ["Co", "8i", 0.1511, 0.5943, 0], ["Si", "4f", 0.2848, 0.2848, 0]], "relaxed_in": "r²SCAN", "starting_structure": "a calculated one, made by putting other elements into a structure from the Materials Project or the Crystallography Open Database and relaxing it with the learned potential PET-OMat"}, "values": {"unscreened_plasma_energy_of_free_electrons_eV": 2.99, "least_unscreened_plasma_energy_over_polarisations_eV": 2.7, "polarisation_of_plasmon_and_onset": "along c", "lowest_plasmon_eV": 18.37, "interband_onset_eV": null, "reflectance_percent": {"450 nm": 56, "550 nm": 63, "633 nm": 62, "650 nm": 61}, "permittivity_at_633_nm": {"ε1": -3.9, "ε2": 27}, "interband_ε2": {"0.5 eV": 84, "0.75 eV": 51, "1 eV": 34, "1.25 eV": 29, "1.5 eV": 35, "2 eV": 27, "3 eV": 10, "5 eV": 8.5}, "plasmonic_quality_−ε1/ε2_at_633_nm": 0.14, "colour_CIELAB": {"L*": 83, "a*": -3, "b*": 6, "C*": 7}, "sunlight_absorbed_by_an_opaque_piece_percent": 39, "daylight_through_a_10_nm_film_percent": 19, "width_of_hyperbolic_range_eV": 0.0, "absorption_of_a_small_sphere_in_water_um2_per_um3": {"400 to 700 nm": 18, "700 to 1350 nm": 4.2}, "mean_interband_ε2_from_800_to_2500_nm": 43}, "ground_state": {"method": "r²SCAN", "program": "dft", "energy_above_hull_meV_per_atom": 61, "magnetic_order": "ferromagnetic"}, "notes_on_the_results": {"notes": ["The free electrons' plasma energy is 2.99 eV (2.7 across c and 3.5 along c). The plasmon is given for light polarised along c, where the crystal conducts best. That polarisation's ε₁ first rises through zero at 3.32 eV, but with an ε₂ of 7.8 that is too damped to count as a plasmon. The lowest zero that is sharp, or has little loss, is the plasmon at 18.37 eV.", "For light polarised along c, the ε₂ of the transitions between bands is already over 1 at 0.3 eV, the lowest energy that is looked at, so no onset is given. A clear window, in which it stays under 1 just above the plasmon, is looked for only where the plasmon lies under 5 eV.", "The absorption of a small sphere of it in water has no strong, clear peak between 0.5 and 5 eV, but rises to 55 μm² per μm³ by 5 eV. The sphere's plasmon needs ε₁ near −3.5 and a small ε₂.", "From 3.32 eV to 4.24 eV, ε₁ is negative for one polarisation and positive for another, and that is the widest of several such stretches. But to count as hyperbolic it has to be larger in size than ε₂ in both, and no such range is 0.05 eV wide. Within that stretch it comes nearest at 3.59 eV, where ε is −1.7 + 8.4i across c and 1.7 + 8.2i along c."]}, "run_times": {"this_property": ["r²SCAN single point with independent-particle optics (14 atoms, 504 k-points, 252-point k-mesh for the optics, 203 bands, k·p interpolation between the k-points, spin-polarised): 1.8 min on 16 vCPUs (AMD EPYC)."]}}